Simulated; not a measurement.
{"formula": "La2MnPd9", "space_group": "P4/mmm", "property": "relaxed structure and formation energy", "method": {"name": "r²SCAN", "program": "dft", "known_error": "On magnetic metals in our tests, it missed measured formation enthalpies by 0.08 eV per atom and volumes by 2% on average. Its competing phases and elements may have used any of our builds. Put on one zero, their energies agreed within 0.13 meV per atom in nine of ten, but about one magnetic run in fifty ended in another state."}, "notes": ["A learned potential took the relaxation's first steps, and DFT finished it. No distortion of lower symmetry was looked for, except any that an order of spins or orbitals brings, so the crystal may be unstable against one.", "The hull is built from a list of measured and predicted phases of these elements, in the same method. Most of those were relaxed by a learned potential and then loosely by DFT, which in a few left the potential's cell as it was.", "In our tests the cohesive energies of 22 transition metals missed by 0.4 eV per atom on average, and a compound carries its elements' errors in proportion.", "The states at the Fermi level are averaged over about 0.1 eV.", "A label such as Pd1 counts that element's sites, in the structure's order.", "Our list of phases has no other structure of this formula, so none was compared.", "r²SCAN can give a metal moments that are too large, or that the real one lacks, and can choose the wrong order."], "caution": "Some of these results are doubtful; see the notes after them.", "structure": {"cell": {"a": 4.158, "c": 12.056}, "sites": [["La", "2g", 0, 0, 0.3217], ["Mn", "1a", 0, 0, 0], ["Pd", "1c", 0.5, 0.5, 0], ["Pd", "2e", 0, 0.5, 0.5], ["Pd", "2h", 0.5, 0.5, 0.3263], ["Pd", "4i", 0, 0.5, 0.1486]], "relaxed_in": "r²SCAN", "before_relaxation": {"source": "a calculated one from the Alexandria database", "space_group": "P4/mmm", "cell": {"a": 4.191, "c": 12.074}, "sites": [["La", "2g", 0, 0, 0.3221], ["Mn", "1a", 0, 0, 0], ["Pd", "1c", 0.5, 0.5, 0], ["Pd", "2e", 0, 0.5, 0.5], ["Pd", "2h", 0.5, 0.5, 0.3252], ["Pd", "4i", 0, 0.5, 0.148]]}}, "values": {"formation_energy_eV_per_atom": -0.641, "energy_above_hull_meV_per_atom": 31, "cohesive_energy_eV_per_atom": 4.64, "band_gap_eV": 0.0, "states_at_fermi_level_per_eV_per_atom": 0.5, "unenhanced_sommerfeld_coefficient_mJ_per_K2_per_mol_of_atoms": 1.19, "density_g_per_cm3": 10.28, "volume_Å3_per_atom": 17.37, "magnetic_order": "antiferromagnetic", "kind_of_order_is_decided_in_this_method": false, "net_moment_μB_per_formula_unit": 0.0, "dimensions_of_bonding": 3, "is_polar": false, "nearest_neighbours_Å": {"Mn–Pd": 2.74, "Pd–Pd": 2.74, "La–Pd": 2.94}, "neighbours": {"La": "12 Pd (4 at 2.94, 4 at 2.95 and 4 at 2.99 Å) [cuboctahedron]", "Mn": "12 Pd (8 at 2.74 and 4 at 2.94 Å) [cuboctahedron]", "Pd1": "8 Pd at 2.74 Å and 4 Mn at 2.94 Å [cuboctahedron]", "Pd2": "8 Pd (4 at 2.94 and 4 at 2.95 Å) and 4 La at 2.99 Å [cuboctahedron]", "Pd3": "4 La at 2.94 Å and 8 Pd (4 at 2.95 and 4 at 2.98 Å) [cuboctahedron]", "Pd4": "2 Mn at 2.74 Å, 8 Pd (2 at 2.74, 4 at 2.94 and 2 at 2.98 Å) and 2 La at 2.95 Å [cuboctahedron]"}, "shortest_distances_of_other_pairs_Å": {"La–Mn": 3.88}, "lowest_mixture_of_other_formulas": [{"formula": "LaPd3", "space_group": "Pm-3m", "share_of_atoms": 0.5, "formation_energy_eV_per_atom": -0.82, "structure_is_from": "the Materials Project"}, {"formula": "LaPd5", "space_group": "P6/mmm", "share_of_atoms": 0.25, "formation_energy_eV_per_atom": -0.594, "structure_is_from": "the Materials Project"}, {"formula": "MnPd2", "space_group": "Pnma", "share_of_atoms": 0.25, "formation_energy_eV_per_atom": -0.454, "structure_is_from": "the Materials Project"}], "energy_above_that_mixture_meV_per_atom": 31}, "notes_on_the_results": {"notes": ["The formation energy is relative to double hcp La, antiferromagnetic δ-Mn (lower in r²SCAN than its usual form) and fcc Pd (ferromagnetic in r²SCAN, unlike the real metal; the moments lower that metal by about 10 meV per Pd atom).", "The relaxed crystal is itself among the listed phases, one from Alexandria.", "The magnetic order is undecided, since the lowest states are too close to rank with confidence."]}, "run_times": {"relaxation_and_ground_state": ["The learned potential PET-OMat, first guess at the structure, which DFT may not use (12 atoms): 8 s on 4 vCPUs (Intel Xeon).", "r²SCAN single point, 3 runs (12 atoms, spin-polarised): from 16 s (50 k-points) to 29 s (256 k-points, light settings) on 4 vCPUs (AMD EPYC), summing to 69 s.", "r²SCAN single point, 8 runs (spin-polarised): from 13 s (12 atoms, 400 k-points) to 37 s (24 atoms, 200 k-points) on 16 vCPUs (AMD EPYC), summing to 2.8 min.", "r²SCAN relaxation, 2 runs (12 atoms, spin-polarised): 17 s (243 k-points, 5 steps) and 24 s (432 k-points, 4 steps) on 16 vCPUs (AMD EPYC).", "r²SCAN single point with band energies (24 atoms, 200 k-points, bands at 126 k-points, spin-polarised): 1.9 min on 16 vCPUs (AMD EPYC).", "Together these used 91 vCPU-minutes."]}}